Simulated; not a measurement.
{"material": "amorphous SiO₂/largely crystalline HfO₂ with an oxide layer of 75% Tc and 25% B", "family": "dipole layers between amorphous silica and largely crystalline hafnia", "design": {"dopant": "B", "codopant": "Tc", "share": 75}, "added_cations_1e14_per_cm2": {"B": 1.81, "Tc": 5.44}, "method": "Learned potentials made this structure. NEP89 quenched the two films, and PET-MAD relaxed them, and then, with every mass set to 25 u, melted the middle of the stack at 5000 K, held it at 3200 K for 4.5 ps, cooled it to 1400 K in 9 ps and then to 100 K, and relaxed it. r²SCAN at 500 eV (PAW, Γ point, dipole correction) then relaxed it for up to 12 steps, towards 0.12 eV/Å. Atoms tagged 0 stayed where the potentials put them, and those tagged 2 moved as one body. The undoped stacks' and crystalline oxides' values were calculated beforehand in the DFT code, with the same PAW files. A threshold shift is the vacuum step of a blank, which is the same stack with a layer of HfO₂, less this stack's. In trials with Tc alone, no chain of bonds joined the silica to the hafnia in 8 of 11 cells. The shift of such a cell is that of two separate faces with the oxide between them, and not of a bonded gate stack.", "check_against_measurements": "This method missed its check: for six elements, differences between mean shifts were 0.32 V off, where 0.25 was allowed and predicting no change gives 0.44. That supports a large change's direction, and not its size. The other quantities are unchecked. No measured shift was compared for B. No measured shift was compared for Tc.", "limits": "There is no silicon channel, gate metal or fixed charge, and the layer was put at the interface by hand. The potentials have no explicit long-range electrostatics. PET-MAD's energies favour large dipoles more than r²SCAN's do, so it probably exaggerates differences between layers. The slab's free faces can set its gap. The melt's height is fixed by an assumed volume for each oxide, which the added thickness mostly repeats.", "note": "This is one small glass. Its step scatters from glass to glass by 0.6 to 1.2 V, depending on the layer, so only the mean of many is a prediction. A state's shares are as the DFT code divides it among the atoms, and another division would give other shares.", "zero_of_the_shifts": "The blank only adds HfO₂ to HfO₂, which should shift nothing, yet its vacuum step lies 0.26 ± 0.05 V from that of the stack with no layer, for an unknown cause. So the zero of these shifts is unsure by about that much, and those from the blank were mostly more negative than the measured ones.", "r2SCAN": {"vacuum_step_hafnia_less_silica_eV": -0.398, "slab_gap_eV": 1.039, "highest_filled_state_shares": {"O": 0.96, "Si": 0.0, "Hf": 0.04, "Tc": 0.0, "B": 0.0}, "lowest_empty_state_shares": {"O": 0.48, "Si": 0.0, "Hf": 0.02, "Tc": 0.49, "B": 0.0}, "threshold_shift_V": -0.954, "largest_force_left_eV_per_angstrom": 0.11, "dopants": {"B": {"effective_coordination_number": 2.93, "oxygen_bond_angstrom": 1.375, "share_of_its_oxygens_on_Si": 0.5, "share_of_its_oxygens_on_Hf": 0.67}, "Tc": {"effective_coordination_number": 4.04, "oxygen_bond_angstrom": 1.734, "share_of_its_oxygens_on_Si": 0.04, "share_of_its_oxygens_on_Hf": 0.62}}, "Si_O_Si_bridges": 44, "oxygens_on_one_Si": 8, "O_O_bonds": 0}, "structure_from_the_learned_potentials": {"cell_angstrom": [10.5, 10.5, 31.0], "elements": "O O O O Si O O Si O Si O Si O O O O O Si Si O O Si Si Si O Si O O O Si O O O Si Si O O O Si O Si O O Si O Si O O Si O O O O O Si O O O O O O Si O Si Si O O O Si O O Si O O Hf O O O O O Hf O Hf Hf O O O Hf Hf O Hf Hf O O Hf Hf O O O O O O O O O Hf O O Hf Hf O O O O O O O Hf O O O Hf Hf Hf O Hf Hf O O O Hf O O O Hf O O O Hf O Hf O Hf O O O O O O O O O Tc O B Tc O O O O O O O O O O O B O O Tc Tc O Tc O Tc", "tags": "11101010110011101010101001111111010100000111000000000001100111001111000111221212221211212222211111112212122121221211212111211122221221122111212211111111111111111111111111111111", "positions_angstrom": [[2.432, 5.45, 11.349], [7.835, 8.33, 9.493], [9.816, 2.106, 11.854], [5.884, 2.443, 5.351], [0.624, 1.342, 11.286], [0.564, 1.267, 5.266], [7.207, 1.543, 11.831], [8.22, 1.629, 8.151], [8.716, 5.947, 9.235], [3.015, 5.958, 9.943], [4.979, 0.571, 7.116], [3.121, 4.092, 7.534], [4.898, 0.44, 12.459], [0.439, 8.884, 9.742], [1.117, 7.661, 12.049], [8.508, 2.124, 5.111], [9.216, 8.777, 11.737], [9.2, 8.319, 5.728], [1.605, 8.268, 8.826], [8.0, 7.351, 5.122], [5.641, 0.658, 9.863], [5.835, 0.018, 8.369], [7.813, 8.283, 11.113], [1.862, 1.843, 8.628], [3.276, 1.653, 5.482], [4.314, 8.032, 8.802], [8.476, 2.024, 9.65], [3.398, 4.77, 8.962], [10.193, 5.579, 11.381], [1.083, 6.02, 12.078], [8.092, 4.073, 11.195], [1.754, 6.72, 9.269], [7.012, 6.582, 7.399], [8.664, 5.555, 10.827], [3.934, 6.487, 6.021], [3.038, 8.997, 9.109], [9.583, 1.3, 7.348], [5.411, 6.386, 5.326], [4.66, 1.943, 6.301], [0.157, 7.94, 5.079], [6.974, 6.236, 5.798], [0.754, 10.336, 11.85], [2.336, 9.006, 17.293], [8.366, 2.473, 11.182], [1.915, 0.639, 7.537], [9.534, 1.0, 5.744], [1.792, 3.168, 7.666], [2.84, 7.321, 5.162], [8.152, 7.243, 8.359], [7.395, 0.229, 7.963], [2.162, 9.77, 5.276], [4.149, 7.168, 7.462], [7.429, 4.682, 5.48], [3.195, 5.057, 6.246], [1.643, 8.293, 5.659], [1.837, 8.228, 20.069], [4.312, 6.959, 10.036], [9.048, 9.944, 5.477], [7.467, 2.858, 7.393], [7.706, 6.699, 11.523], [0.507, 0.326, 16.14], [6.114, 0.384, 11.414], [4.41, 3.12, 7.39], [1.981, 0.748, 5.891], [7.346, 6.288, 17.668], [0.658, 1.515, 9.67], [5.58, 8.945, 8.536], [5.709, 0.624, 21.506], [7.337, 3.072, 5.785], [9.196, 7.953, 7.331], [1.437, 8.235, 7.256], [0.27, 8.874, 11.369], [0.812, 5.431, 18.945], [9.213, 2.28, 17.427], [2.104, 0.441, 25.493], [0.352, 6.84, 25.917], [3.166, 6.105, 18.097], [2.108, 9.688, 23.909], [5.716, 3.591, 20.073], [5.605, 9.695, 23.906], [9.103, 0.443, 25.491], [5.604, 7.168, 24.106], [9.089, 9.706, 21.723], [5.604, 0.445, 25.49], [8.525, 8.42, 19.812], [0.172, 8.42, 22.276], [5.604, 1.918, 24.1], [4.76, 1.788, 17.1], [7.355, 8.282, 24.389], [7.355, 4.4, 25.862], [5.604, 5.695, 25.494], [0.356, 3.028, 24.391], [3.856, 4.399, 25.866], [8.828, 3.392, 19.806], [7.198, 7.134, 20.77], [1.498, 2.091, 20.908], [0.337, 3.21, 22.139], [3.124, 4.832, 15.171], [0.53, 8.606, 14.717], [6.419, 1.871, 18.022], [0.354, 4.398, 25.862], [9.105, 7.163, 24.096], [2.726, 1.359, 17.435], [7.357, 6.842, 25.916], [3.96, 7.537, 15.701], [7.355, 3.032, 24.388], [2.104, 7.161, 24.103], [8.623, 5.888, 21.332], [3.853, 8.28, 24.393], [8.137, 1.397, 18.821], [7.355, 9.65, 25.864], [0.353, 9.647, 25.86], [8.329, 0.697, 20.711], [2.104, 1.911, 24.102], [4.473, 0.221, 19.131], [3.82, 8.932, 21.972], [3.852, 6.841, 25.921], [9.85, 3.938, 18.141], [9.106, 1.914, 24.102], [5.571, 5.764, 21.606], [0.405, 0.39, 21.554], [2.412, 4.101, 18.659], [3.854, 3.031, 24.391], [9.071, 4.074, 21.675], [7.225, 3.327, 22.215], [1.518, 7.259, 18.488], [2.104, 5.691, 25.495], [5.604, 4.446, 23.908], [3.854, 1.591, 25.917], [3.856, 9.649, 25.866], [3.788, 1.699, 13.472], [7.353, 1.592, 25.915], [9.102, 9.691, 23.906], [6.694, 6.116, 19.13], [1.826, 9.411, 21.719], [9.105, 4.44, 23.905], [0.354, 1.589, 25.92], [0.885, 2.747, 19.14], [4.313, 5.568, 16.545], [4.263, 3.135, 22.241], [9.104, 5.694, 25.489], [7.545, 8.465, 22.27], [0.355, 8.277, 24.388], [2.107, 4.44, 23.91], [3.284, 10.166, 14.449], [2.038, 1.981, 11.824], [4.136, 3.712, 17.505], [8.693, 5.407, 17.497], [1.948, 2.621, 14.348], [1.225, 5.335, 13.517], [5.004, 10.12, 16.593], [4.118, 2.856, 11.82], [1.34, 4.126, 14.985], [10.166, 3.941, 14.874], [8.197, 8.802, 18.482], [1.522, 0.065, 17.433], [7.678, 7.896, 17.581], [8.88, 7.021, 15.07], [8.302, 10.081, 18.104], [0.962, 6.157, 15.952], [10.372, 8.08, 17.437], [3.117, 2.116, 9.673], [0.62, 0.08, 18.855], [4.77, 2.072, 15.123], [6.706, 9.362, 11.553], [5.695, 8.668, 20.247], [5.759, 8.956, 14.248], [3.142, 2.395, 11.016], [1.28, 3.788, 16.8], [2.897, 0.572, 21.042], [4.72, 10.052, 20.709], [5.6, 4.037, 21.677], [2.879, 3.519, 20.404], [4.46, 9.159, 15.262], [6.239, 5.877, 16.542], [10.345, 7.473, 15.744]]}, "structure_after_r2SCAN": {"cell_angstrom": [10.5, 10.5, 31.0], "elements": "O O O O Si O O Si O Si O Si O O O O O Si Si O O Si Si Si O Si O O O Si O O O Si Si O O O Si O Si O O Si O Si O O Si O O O O O Si O O O O O O Si O Si Si O O O Si O O Si O O Hf O O O O O Hf O Hf Hf O O O Hf Hf O Hf Hf O O Hf Hf O O O O O O O O O Hf O O Hf Hf O O O O O O O Hf O O O Hf Hf Hf O Hf Hf O O O Hf O O O Hf O O O Hf O Hf O Hf O O O O O O O O O Tc O B Tc O O O O O O O O O O O B O O Tc Tc O Tc O Tc", "tags": "11101010110011101010101001111111010100000111000000000001100111001111000111221212221211212222211111112212122121221211212111211122221221122111212211111111111111111111111111111111", "positions_angstrom": [[2.379, 5.495, 11.359], [7.798, 8.339, 9.478], [9.817, 2.209, 11.839], [5.884, 2.443, 5.351], [0.615, 1.428, 11.283], [0.564, 1.267, 5.266], [7.218, 1.575, 11.814], [8.22, 1.629, 8.151], [8.702, 5.96, 9.235], [2.983, 5.975, 9.948], [4.979, 0.571, 7.116], [3.121, 4.092, 7.534], [4.883, 0.626, 12.464], [0.408, 8.969, 9.684], [1.087, 7.769, 11.959], [8.508, 2.124, 5.111], [9.172, 8.867, 11.676], [9.2, 8.319, 5.728], [1.59, 8.304, 8.824], [8.0, 7.351, 5.122], [5.637, 0.679, 9.854], [5.835, 0.018, 8.369], [7.762, 8.335, 11.098], [1.862, 1.843, 8.628], [3.276, 1.653, 5.482], [4.3, 8.037, 8.802], [8.481, 2.05, 9.642], [3.353, 4.782, 8.965], [10.16, 5.637, 11.352], [1.033, 6.14, 12.025], [8.055, 4.117, 11.184], [1.726, 6.761, 9.286], [7.012, 6.582, 7.399], [8.627, 5.598, 10.828], [3.934, 6.487, 6.021], [3.03, 9.012, 9.11], [9.583, 1.3, 7.348], [5.411, 6.386, 5.326], [4.66, 1.943, 6.301], [0.157, 7.94, 5.079], [6.974, 6.236, 5.798], [0.718, 10.417, 11.823], [1.931, 9.434, 17.085], [8.356, 2.522, 11.168], [1.915, 0.639, 7.537], [9.534, 1.0, 5.744], [1.792, 3.168, 7.666], [2.84, 7.321, 5.162], [8.152, 7.243, 8.359], [7.395, 0.229, 7.963], [2.162, 9.77, 5.276], [4.149, 7.168, 7.462], [7.429, 4.682, 5.48], [3.195, 5.057, 6.246], [1.643, 8.293, 5.659], [1.45, 8.815, 19.885], [4.288, 6.964, 10.034], [9.048, 9.944, 5.477], [7.467, 2.858, 7.393], [7.683, 6.752, 11.523], [0.127, 0.714, 15.764], [6.089, 0.447, 11.42], [4.41, 3.12, 7.39], [1.981, 0.748, 5.891], [7.008, 6.764, 17.538], [0.651, 1.574, 9.667], [5.562, 8.952, 8.538], [5.322, 1.108, 21.393], [7.337, 3.072, 5.785], [9.196, 7.953, 7.331], [1.437, 8.235, 7.256], [0.224, 8.975, 11.309], [0.456, 5.954, 18.832], [8.957, 2.79, 17.278], [1.683, 0.974, 25.352], [-0.069, 7.372, 25.776], [2.838, 6.607, 18.034], [1.686, 10.22, 23.768], [5.3, 4.148, 19.954], [5.184, 10.228, 23.764], [8.682, 0.975, 25.35], [5.184, 7.701, 23.965], [8.667, 10.2, 21.584], [5.183, 0.978, 25.349], [8.083, 8.914, 19.667], [-0.23, 8.948, 22.121], [5.183, 2.451, 23.959], [4.449, 2.209, 17.14], [6.934, 8.814, 24.248], [6.934, 4.932, 25.721], [5.183, 6.227, 25.353], [-0.065, 3.56, 24.25], [3.434, 4.931, 25.725], [8.521, 3.896, 19.68], [6.723, 7.656, 20.631], [1.12, 2.646, 20.865], [-0.109, 3.734, 22.035], [2.893, 5.228, 15.202], [0.162, 8.862, 14.527], [6.141, 2.387, 17.972], [-0.067, 4.93, 25.721], [8.684, 7.696, 23.955], [2.346, 1.736, 17.07], [6.936, 7.374, 25.775], [3.739, 7.939, 15.692], [6.934, 3.564, 24.247], [1.683, 7.693, 23.962], [8.162, 6.429, 21.186], [3.432, 8.812, 24.252], [7.879, 1.88, 18.677], [6.934, 10.182, 25.723], [-0.068, 10.18, 25.719], [7.941, 1.195, 20.568], [1.683, 2.443, 23.96], [4.058, 0.914, 18.991], [3.435, 9.491, 21.794], [3.431, 7.373, 25.78], [9.548, 4.442, 18.027], [8.684, 2.446, 23.96], [5.11, 6.331, 21.471], [0.001, 0.913, 21.352], [2.077, 4.646, 18.656], [3.433, 3.564, 24.25], [8.653, 4.63, 21.553], [6.818, 3.866, 22.07], [1.176, 7.772, 18.345], [1.683, 6.224, 25.354], [5.183, 4.979, 23.766], [3.433, 2.123, 25.776], [3.435, 10.181, 25.725], [3.737, 1.923, 13.441], [6.932, 2.125, 25.774], [8.681, 10.224, 23.765], [6.28, 6.617, 18.971], [1.41, 9.955, 21.575], [8.684, 4.973, 23.764], [-0.067, 2.121, 25.779], [0.597, 3.23, 19.052], [4.045, 5.956, 16.569], [3.89, 3.627, 22.114], [8.683, 6.226, 25.347], [7.099, 8.989, 22.114], [-0.066, 8.809, 24.247], [1.686, 4.972, 23.769], [3.154, 10.49, 14.376], [2.037, 2.06, 11.813], [3.809, 4.124, 17.557], [8.383, 5.923, 17.406], [1.901, 2.939, 14.327], [1.107, 5.62, 13.524], [4.711, 10.484, 16.673], [4.087, 3.024, 11.739], [1.169, 4.388, 14.942], [10.021, 4.105, 14.727], [7.8, 9.29, 18.329], [1.108, 0.503, 17.096], [7.3, 8.376, 17.422], [8.454, 7.391, 14.939], [7.94, 10.562, 17.94], [0.512, 6.476, 15.854], [9.997, 8.508, 17.262], [3.121, 2.099, 9.659], [0.189, 0.64, 18.497], [4.586, 2.362, 15.138], [6.644, 9.402, 11.557], [5.268, 9.259, 20.008], [5.689, 9.34, 14.404], [3.138, 2.465, 10.977], [1.019, 4.183, 16.754], [2.52, 1.134, 20.937], [4.3, 10.62, 20.544], [5.188, 4.591, 21.557], [2.423, 4.177, 20.446], [4.304, 9.535, 15.298], [5.957, 6.283, 16.389], [9.932, 7.807, 15.603]]}, "run_times": ["melt and quench of 2 cells with the learned potential PET-MAD, 64 runs (176 atoms): 3,810 to 7,221 s each on 4 vCPUs (AMD EPYC).", "r²SCAN relaxation, 127 runs (176 atoms): 197 to 989 s each on 16 vCPUs (AMD EPYC, Intel Xeon).", "HSE06 single point, 3 runs (176 atoms): 1,290 to 1,454 s each on 16 vCPUs (AMD EPYC, Intel Xeon)."]}